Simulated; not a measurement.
{"formula": "Y2Ga2Al", "space_group": "C2/m", "property": "electric field gradients and quadrupole couplings", "method": {"name": "r²SCAN", "program": "dft", "known_error": "These runs use the DFT code's usual PAW data, as the ground state did."}, "notes": ["The gradients are for atoms at rest. Vzz is the tensor's principal value of largest size. A coupling is the size of eQVzz/h, for the isotope's tabulated quadrupole moment Q (Stone, IAEA, INDC(NDS)-0833, 2021). A site's number counts its element's sites in the structure's order.", "The gradients are those of the magnetic state, whose order, uneven filling of the orbitals or slight distortion can give a site a gradient or an asymmetry that the structure's symmetry forbids. Where it makes a site's atoms differ, the largest is given. An NQR line leaves out the hyperfine field of that order, which would split it."], "caution": "Some of these results are doubtful; see the notes after them.", "values": {"sites": {"Y1": {"Vzz_1e21_V_per_m2": 4.2, "asymmetry": 0.7}, "Y2": {"Vzz_1e21_V_per_m2": -2.59, "asymmetry": 0.94}, "Ga1": {"Vzz_1e21_V_per_m2": 5.14, "asymmetry": 0.27, "isotope": "69Ga", "quadrupole_coupling_size_MHz": 21.2, "highest_NQR_line_MHz": 10.7}, "Ga2": {"Vzz_1e21_V_per_m2": -5.01, "asymmetry": 0.77, "isotope": "69Ga", "quadrupole_coupling_size_MHz": 20.7, "highest_NQR_line_MHz": 11.3}, "Al": {"Vzz_1e21_V_per_m2": 1.09, "asymmetry": 0.98, "isotope": "27Al", "quadrupole_coupling_size_MHz": 3.88, "highest_NQR_line_MHz": 1.03}}}, "structure": {"cell": {"a": 10.929, "b": 4.32, "c": 10.432, "beta": 118}, "sites": [["Y", "4i", 0.0054, 0, 0.1788], ["Y", "4i", 0.1839, 0, 0.602], ["Ga", "4i", 0.362, 0, 0.9349], ["Ga", "4i", 0.4781, 0, 0.6128], ["Al", "4i", 0.2839, 0, 0.1484]], "relaxed_in": "r²SCAN", "starting_structure": "a calculated one from the Alexandria database"}, "ground_state": {"method": "r²SCAN", "program": "dft", "energy_above_hull_meV_per_atom": 14, "magnetic_order": "ferromagnetic"}, "notes_on_the_results": {"notes": ["By Löwdin's projections in the DFT code, Al's p orbital along the axis of Vzz holds 0.70 electrons, and the two across it 0.75 each on average. These counts move charge from anions to cations, so they compare only between sites with like neighbours, and to about 0.03 electron. In our tests an imbalance of under 0.2 electron followed the gradient poorly.", "At Y1, Y2, Ga1 and Ga2, a coarser mesh of k-points may change the gradient by up to a quarter, or by 0.04 × 10²¹ V/m² where it is small.", "Where the asymmetry is near 1, Vzz's sign and axis say little.", "The remaining notes are on the crystal's structure and ground state.", "Another structure of this formula, one from Alexandria in space group P4/mbm, lies 11 meV per atom below the crystal.", "DFT often gives a metal weak moments that the real one lacks, so this one's may not be real."]}, "run_times": {"this_property": ["r²SCAN single point with electric field gradients (10 atoms, 2,304 k-points, spin-polarised): 5.2 min on 16 vCPUs (Intel Xeon).", "r²SCAN single point with electric field gradients on a coarser k-mesh as a check (10 atoms, 960 k-points, spin-polarised): 88 s on 16 vCPUs (Intel Xeon).", "r²SCAN single point, 2 runs (10 atoms, 480 k-points, spin-polarised): 46 to 59 s each on 16 vCPUs (AMD EPYC).", "Together these used 2.2 vCPU-hours."]}}